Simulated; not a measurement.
{"formula": "AuInS2", "space_group": "P6_3/mmc", "property": "band gap under pressure", "method": {"name": "r²SCAN, from cells of slightly less and more volume with the shape and atoms relaxed, at 0 K", "program": "dft", "known_error": "In our tests of r²SCAN on nine mostly stiff crystals without moments, the gap's dE/d ln V was on average 1.0 eV from the measured one and its dE/dP 7 meV per GPa, though a soft crystal's error per GPa can be many times that."}, "notes": ["The slopes leave out spin–orbit coupling, which can change them.", "The remaining notes are on the crystal's structure and ground state.", "The gap in r²SCAN is typically 20 to 30% too narrow, by our tests."], "caution": "Some of these results are doubtful; see the notes after them.", "values": {"gap_slope_with_pressure_meV_per_GPa": null, "gap_slope_with_log_volume_eV": null, "least_direct_gap_slope_with_log_volume_eV": null, "hydrostatic_bulk_modulus_GPa": 58.8}, "structure": {"cell": {"a": 3.882, "c": 14.609}, "sites": [["Au", "2c", "1/3", "2/3", 0.25], ["In", "2a", 0, 0, 0], ["S", "4f", "1/3", "2/3", 0.0937]], "relaxed_in": "r²SCAN", "starting_structure": "a calculated one, made by putting other elements into a structure from the Materials Project or the Crystallography Open Database and relaxing it with the learned potential PET-OMat"}, "ground_state": {"method": "r²SCAN", "program": "dft", "energy_above_hull_meV_per_atom": 0, "band_gap_eV": 1.26, "band_gap_with_spin_orbit_eV": 1.26, "magnetic_order": "none"}, "notes_on_the_results": {"notes": ["With 2% less and more volume (steps of 0.02 in ln V), and the shape and atoms relaxed, the pressure changes by +1.23 and −1.13 GPa, which is a bulk modulus of 58.8 GPa. Each 1% of volume changes a by 0.49% and c by 0.02%.", "The r²SCAN gap changes by +84 meV when squeezed and by −93 meV when stretched. Those make no single slope. The squeezed side alone gives a dE/d ln V of −4.18 eV and the stretched side −4.65, and neither counts as a result.", "The least direct gap changes by +12 meV when squeezed and by −74 meV when stretched. Those make no single slope. The squeezed side alone gives a dE/d ln V of −0.59 eV and the stretched side −3.72, and neither counts as a result."]}, "run_times": {"this_property": ["r²SCAN relaxation in a fixed cell, 5 runs (8 atoms, 300 k-points): from 10 s (1 step) to 19 s (3 steps) on 4 vCPUs (AMD EPYC), summing to 73 s.", "r²SCAN single point with band energies, 3 runs (8 atoms, 72 k-points, bands at 26 k-points): 9 to 10 s each on 4 vCPUs (AMD EPYC), summing to 29 s.", "Together these used 6.8 vCPU-minutes."]}}